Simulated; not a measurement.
{"formula": "FeCu5Ga2", "space_group": "P4/mmm", "property": "Bader charges", "method": {"name": "r²SCAN, with Bader's analysis of the density", "program": "our DFT code", "known_error": "In our tests on over 100 crystals, our DFT code's and VASP's mean charges of an element differed by 0.01 e in the median, and by about 0.3 e at most, in perchlorates, where our DFT code's match a calculation with all the electrons."}, "notes": ["Sites are numbered by element in the order of the structure's list, and are given only where an element's atoms differ by 0.05 e or more.", "A Bader charge is not an oxidation state: in a salt it's usually smaller, and in an alloy it also counts how the atoms share the space.", "Our own script averages the atoms' charges, and gives any maximum of the density on a bond between two like atoms of a non-metal or metalloid to those atoms.", "Electrons between the atoms, as in an electride, count as an atom's unless the density has a maximum there.", "The remaining notes are on the crystal's structure and ground state.", "r²SCAN puts the magnetic metals Cr, Fe and Co too low in energy beside many of their compounds, so one that has been made can seem unstable, most of all where that element is among its competing phases.", "r²SCAN can give a metal moments that are too large, or that the real one lacks, and can choose the wrong order."], "caution": "The crystal's structure or ground state is in some doubt; see the notes after the results.", "values": {"mean_charges_e": {"Fe": 0.28, "Cu": -0.12, "Ga": 0.17}, "charges_of_unlike_sites_e": {"Cu1": -0.07, "Cu2": -0.14, "Ga1": 0.22, "Ga2": 0.12}, "mean_basin_volumes_Å3": {"Fe": 11.7, "Cu": 12.0, "Ga": 13.0}}, "structure": {"cell": {"a": 3.721, "c": 7.065}, "sites": [["Fe", "1a", 0, 0, 0], ["Cu", "1d", 0.5, 0.5, 0.5], ["Cu", "4i", 0, 0.5, 0.2523], ["Ga", "1b", 0, 0, 0.5], ["Ga", "1c", 0.5, 0.5, 0]], "relaxed_in": "r²SCAN", "starting_structure": "a calculated one from the Open Quantum Materials Database"}, "ground_state": {"method": "r²SCAN", "program": "our DFT code", "energy_above_hull_meV_per_atom": 66, "magnetic_order": "ferromagnetic"}, "notes_on_the_results": {"notes": ["The remaining notes are on the crystal's structure and ground state.", "The crystal's relaxation moved far from the starting structure."]}, "run_times": {"this_property": ["Our DFT code, r²SCAN single point with Bader charges (8 atoms, 1,024 k-points, spin-polarised): 2.8 min on 4 vCPUs (Intel Xeon)."]}}